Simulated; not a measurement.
{"series": "Responses to fields and strains: AlN with 2 Mg on cation sites and 2 X on cation sites, in a cell of 48 formula units, stress-free", "what_changes": "the element X", "about": "These values are gathered from the members' own records, and the series may have further members that aren't given here. A pair of members is compared in the methods that have both. The methods disagree on it if two put it in opposite orders, each by more than any stated margin, and it's otherwise too close to tell if one is within that margin. Signs are counted likewise. A percentage is null where the mean size is within the margin. Agreement between methods doesn't show that they're right.", "quantities": [{"quantity": "the wurtzite phase's static permittivity along c", "methods_and_checks": ["DFT, for one domain at 0 K, from structures that the learned potential PET-MAD proposed. Each functional has its own relaxations. Against measurements, the static permittivity of stress-free cells in r²SCAN+rVV10 had errors of −35 to +15% (9 values) in AlN and its alloys."], "members": [{"member": "Ti", "r²SCAN+rVV10": 9.79, "r²SCAN": 9.81, "PBEsol": 10.51, "LDA": 10.24, "HSE06": 9.77}, {"member": "Zr", "r²SCAN+rVV10": 9.97, "r²SCAN": 9.99, "PBEsol": 10.67, "LDA": 10.41, "HSE06": 9.97}, {"member": "Hf", "r²SCAN+rVV10": 9.76, "r²SCAN": 9.78, "PBEsol": 10.45, "LDA": 10.18, "HSE06": 9.77}, {"member": "Si", "r²SCAN+rVV10": 9.19, "r²SCAN": 9.21, "PBEsol": 9.85, "LDA": 9.58, "HSE06": 9.19}, {"member": "Ge", "r²SCAN+rVV10": 9.22, "r²SCAN": 9.24, "PBEsol": 9.88, "LDA": 9.61, "HSE06": 9.2}, {"member": "Sn", "r²SCAN+rVV10": 9.41, "r²SCAN": 9.44, "PBEsol": 10.09, "LDA": 9.81, "HSE06": 9.38}], "agreement": {"margin": 0.05, "all methods": {"on_each_member's_sign": {"agree": 6, "disagree": 0}, "on_each_pair's_order": {"agree": 13, "disagree": 0, "too_close_to_tell": 2}}, "r²SCAN against r²SCAN+rVV10": {"on_each_member's_sign": {"agree": 6, "disagree": 0}, "on_each_pair's_order": {"agree": 13, "disagree": 0, "too_close_to_tell": 2}, "mean_difference": 0.0217, "mean_absolute_difference_as_percent_of_the_mean_size": 0.2, "mean_absolute_difference_in_changes_between_members_as_percent_of_their_mean_size": 0.8}, "PBEsol against r²SCAN+rVV10": {"on_each_member's_sign": {"agree": 6, "disagree": 0}, "on_each_pair's_order": {"agree": 13, "disagree": 0, "too_close_to_tell": 2}, "mean_difference": 0.685, "mean_absolute_difference_as_percent_of_the_mean_size": 7.2, "mean_absolute_difference_in_changes_between_members_as_percent_of_their_mean_size": 7.2}, "LDA against r²SCAN+rVV10": {"on_each_member's_sign": {"agree": 6, "disagree": 0}, "on_each_pair's_order": {"agree": 13, "disagree": 0, "too_close_to_tell": 2}, "mean_difference": 0.415, "mean_absolute_difference_as_percent_of_the_mean_size": 4.3, "mean_absolute_difference_in_changes_between_members_as_percent_of_their_mean_size": 7.9}, "HSE06 against r²SCAN+rVV10": {"on_each_member's_sign": {"agree": 6, "disagree": 0}, "on_each_pair's_order": {"agree": 13, "disagree": 0, "too_close_to_tell": 2}, "mean_difference": -0.01, "mean_absolute_difference_as_percent_of_the_mean_size": 0.1, "mean_absolute_difference_in_changes_between_members_as_percent_of_their_mean_size": 4.7}}}, {"quantity": "the wurtzite phase's e33, in C/m²", "methods_and_checks": ["DFT, for one domain at 0 K, from structures that the learned potential PET-MAD proposed. Each functional has its own relaxations. Against measurements, the constants e of stress-free cells in r²SCAN+rVV10 had errors of −13 to +24% (14 values) in AlN and its alloys."], "members": [{"member": "Ti", "r²SCAN+rVV10": 1.61, "r²SCAN": 1.56, "PBEsol": 1.69, "LDA": 1.76, "HSE06": 1.62}, {"member": "Zr", "r²SCAN+rVV10": 1.72, "r²SCAN": 1.66, "PBEsol": 1.8, "LDA": 1.88, "HSE06": 1.75}, {"member": "Hf", "r²SCAN+rVV10": 1.7, "r²SCAN": 1.65, "PBEsol": 1.78, "LDA": 1.85, "HSE06": 1.73}, {"member": "Si", "r²SCAN+rVV10": 1.5, "r²SCAN": 1.45, "PBEsol": 1.57, "LDA": 1.63, "HSE06": 1.52}, {"member": "Ge", "r²SCAN+rVV10": 1.48, "r²SCAN": 1.44, "PBEsol": 1.55, "LDA": 1.61, "HSE06": 1.5}, {"member": "Sn", "r²SCAN+rVV10": 1.54, "r²SCAN": 1.49, "PBEsol": 1.6, "LDA": 1.66, "HSE06": 1.55}], "agreement": {"margin": 0.015, "all methods": {"on_each_member's_sign": {"agree": 6, "disagree": 0}, "on_each_pair's_order": {"agree": 13, "disagree": 0, "too_close_to_tell": 2}}, "r²SCAN against r²SCAN+rVV10": {"on_each_member's_sign": {"agree": 6, "disagree": 0}, "on_each_pair's_order": {"agree": 13, "disagree": 0, "too_close_to_tell": 2}, "mean_difference": -0.05, "mean_absolute_difference_as_percent_of_the_mean_size": 3.1, "mean_absolute_difference_in_changes_between_members_as_percent_of_their_mean_size": 5.3}, "PBEsol against r²SCAN+rVV10": {"on_each_member's_sign": {"agree": 6, "disagree": 0}, "on_each_pair's_order": {"agree": 15, "disagree": 0}, "mean_difference": 0.0733, "mean_absolute_difference_as_percent_of_the_mean_size": 4.6, "mean_absolute_difference_in_changes_between_members_as_percent_of_their_mean_size": 7.5}, "LDA against r²SCAN+rVV10": {"on_each_member's_sign": {"agree": 6, "disagree": 0}, "on_each_pair's_order": {"agree": 15, "disagree": 0}, "mean_difference": 0.14, "mean_absolute_difference_as_percent_of_the_mean_size": 8.8, "mean_absolute_difference_in_changes_between_members_as_percent_of_their_mean_size": 15.0}, "HSE06 against r²SCAN+rVV10": {"on_each_member's_sign": {"agree": 6, "disagree": 0}, "on_each_pair's_order": {"agree": 15, "disagree": 0}, "mean_difference": 0.02, "mean_absolute_difference_as_percent_of_the_mean_size": 1.3, "mean_absolute_difference_in_changes_between_members_as_percent_of_their_mean_size": 8.6}}}, {"quantity": "the wurtzite phase's d33 with its plane clamped, in pm/V", "methods_and_checks": ["DFT, for one domain at 0 K, from structures that the learned potential PET-MAD proposed. Each functional has its own relaxations. Against measurements, the constants d of stress-free cells in r²SCAN+rVV10 had errors of −22 to +28% (9 values) in AlN and its alloys."], "members": [{"member": "Ti", "r²SCAN+rVV10": 4.58, "r²SCAN": 4.44, "PBEsol": 5.25, "LDA": 5.25, "HSE06": 4.65}, {"member": "Zr", "r²SCAN+rVV10": 5.04, "r²SCAN": 4.89, "PBEsol": 5.77, "LDA": 5.76, "HSE06": 5.18}, {"member": "Hf", "r²SCAN+rVV10": 4.98, "r²SCAN": 4.82, "PBEsol": 5.67, "LDA": 5.64, "HSE06": 5.12}, {"member": "Si", "r²SCAN+rVV10": 3.97, "r²SCAN": 3.85, "PBEsol": 4.53, "LDA": 4.48, "HSE06": 4.05}, {"member": "Ge", "r²SCAN+rVV10": 3.95, "r²SCAN": 3.83, "PBEsol": 4.5, "LDA": 4.45, "HSE06": 4.03}, {"member": "Sn", "r²SCAN+rVV10": 4.22, "r²SCAN": 4.1, "PBEsol": 4.77, "LDA": 4.72, "HSE06": 4.29}], "agreement": {"margin": 0.05, "all methods": {"on_each_member's_sign": {"agree": 6, "disagree": 0}, "on_each_pair's_order": {"agree": 14, "disagree": 0, "too_close_to_tell": 1}}, "r²SCAN against r²SCAN+rVV10": {"on_each_member's_sign": {"agree": 6, "disagree": 0}, "on_each_pair's_order": {"agree": 14, "disagree": 0, "too_close_to_tell": 1}, "mean_difference": -0.135, "mean_absolute_difference_as_percent_of_the_mean_size": 3.0, "mean_absolute_difference_in_changes_between_members_as_percent_of_their_mean_size": 3.5}, "PBEsol against r²SCAN+rVV10": {"on_each_member's_sign": {"agree": 6, "disagree": 0}, "on_each_pair's_order": {"agree": 14, "disagree": 0, "too_close_to_tell": 1}, "mean_difference": 0.625, "mean_absolute_difference_as_percent_of_the_mean_size": 14.0, "mean_absolute_difference_in_changes_between_members_as_percent_of_their_mean_size": 16.2}, "LDA against r²SCAN+rVV10": {"on_each_member's_sign": {"agree": 6, "disagree": 0}, "on_each_pair's_order": {"agree": 14, "disagree": 0, "too_close_to_tell": 1}, "mean_difference": 0.593, "mean_absolute_difference_as_percent_of_the_mean_size": 13.3, "mean_absolute_difference_in_changes_between_members_as_percent_of_their_mean_size": 19.9}, "HSE06 against r²SCAN+rVV10": {"on_each_member's_sign": {"agree": 6, "disagree": 0}, "on_each_pair's_order": {"agree": 14, "disagree": 0, "too_close_to_tell": 1}, "mean_difference": 0.0967, "mean_absolute_difference_as_percent_of_the_mean_size": 2.2, "mean_absolute_difference_in_changes_between_members_as_percent_of_their_mean_size": 6.3}}}, {"quantity": "the wurtzite phase's thickness coupling kt², in %", "methods_and_checks": ["DFT, for one domain at 0 K, from structures that the learned potential PET-MAD proposed. Each functional has its own relaxations. Against measurements, the coupling of stress-free cells in r²SCAN+rVV10 had errors of −4 to +94% (7 values) in AlN and its alloys."], "members": [{"member": "Ti", "r²SCAN+rVV10": 7.8, "r²SCAN": 7.4, "PBEsol": 8.7, "LDA": 9.2, "HSE06": 8.0}, {"member": "Zr", "r²SCAN+rVV10": 8.9, "r²SCAN": 8.4, "PBEsol": 9.9, "LDA": 10.5, "HSE06": 9.3}, {"member": "Hf", "r²SCAN+rVV10": 8.9, "r²SCAN": 8.4, "PBEsol": 9.8, "LDA": 10.4, "HSE06": 9.3}, {"member": "Si", "r²SCAN+rVV10": 6.8, "r²SCAN": 6.4, "PBEsol": 7.6, "LDA": 7.9, "HSE06": 7.0}, {"member": "Ge", "r²SCAN+rVV10": 6.7, "r²SCAN": 6.3, "PBEsol": 7.4, "LDA": 7.8, "HSE06": 6.9}, {"member": "Sn", "r²SCAN+rVV10": 7.2, "r²SCAN": 6.8, "PBEsol": 7.9, "LDA": 8.3, "HSE06": 7.4}], "agreement": {"margin": 0.15, "all methods": {"on_each_member's_sign": {"agree": 6, "disagree": 0}, "on_each_pair's_order": {"agree": 13, "disagree": 0, "too_close_to_tell": 2}}, "r²SCAN against r²SCAN+rVV10": {"on_each_member's_sign": {"agree": 6, "disagree": 0}, "on_each_pair's_order": {"agree": 13, "disagree": 0, "too_close_to_tell": 2}, "mean_difference": -0.433, "mean_absolute_difference_as_percent_of_the_mean_size": 5.6, "mean_absolute_difference_in_changes_between_members_as_percent_of_their_mean_size": 4.5}, "PBEsol against r²SCAN+rVV10": {"on_each_member's_sign": {"agree": 6, "disagree": 0}, "on_each_pair's_order": {"agree": 13, "disagree": 0, "too_close_to_tell": 2}, "mean_difference": 0.833, "mean_absolute_difference_as_percent_of_the_mean_size": 10.8, "mean_absolute_difference_in_changes_between_members_as_percent_of_their_mean_size": 12.3}, "LDA against r²SCAN+rVV10": {"on_each_member's_sign": {"agree": 6, "disagree": 0}, "on_each_pair's_order": {"agree": 13, "disagree": 0, "too_close_to_tell": 2}, "mean_difference": 1.3, "mean_absolute_difference_as_percent_of_the_mean_size": 16.8, "mean_absolute_difference_in_changes_between_members_as_percent_of_their_mean_size": 22.3}, "HSE06 against r²SCAN+rVV10": {"on_each_member's_sign": {"agree": 6, "disagree": 0}, "on_each_pair's_order": {"agree": 13, "disagree": 0, "too_close_to_tell": 2}, "mean_difference": 0.267, "mean_absolute_difference_as_percent_of_the_mean_size": 3.5, "mean_absolute_difference_in_changes_between_members_as_percent_of_their_mean_size": 8.9}}}, {"quantity": "the wurtzite phase's C33, in GPa", "methods_and_checks": ["DFT, for one domain at 0 K, from structures that the learned potential PET-MAD proposed. Each functional has its own relaxations. Against measurements, the stiffness of stress-free cells in r²SCAN+rVV10 had errors of −16 to +14% (19 values) in AlN and its alloys."], "members": [{"member": "Ti", "r²SCAN+rVV10": 350.0, "r²SCAN": 350.0, "PBEsol": 321.0, "LDA": 336.0, "HSE06": 348.0}, {"member": "Zr", "r²SCAN+rVV10": 341.0, "r²SCAN": 341.0, "PBEsol": 312.0, "LDA": 326.0, "HSE06": 337.0}, {"member": "Hf", "r²SCAN+rVV10": 342.0, "r²SCAN": 342.0, "PBEsol": 314.0, "LDA": 328.0, "HSE06": 338.0}, {"member": "Si", "r²SCAN+rVV10": 378.0, "r²SCAN": 377.0, "PBEsol": 348.0, "LDA": 364.0, "HSE06": 374.0}, {"member": "Ge", "r²SCAN+rVV10": 375.0, "r²SCAN": 375.0, "PBEsol": 346.0, "LDA": 362.0, "HSE06": 372.0}, {"member": "Sn", "r²SCAN+rVV10": 364.0, "r²SCAN": 364.0, "PBEsol": 336.0, "LDA": 352.0, "HSE06": 362.0}], "agreement": {"margin": 1.5, "all methods": {"on_each_member's_sign": {"agree": 6, "disagree": 0}, "on_each_pair's_order": {"agree": 14, "disagree": 0, "too_close_to_tell": 1}}, "r²SCAN against r²SCAN+rVV10": {"on_each_member's_sign": {"agree": 6, "disagree": 0}, "on_each_pair's_order": {"agree": 14, "disagree": 0, "too_close_to_tell": 1}, "mean_difference": -0.167, "mean_absolute_difference_as_percent_of_the_mean_size": 0.0, "mean_absolute_difference_in_changes_between_members_as_percent_of_their_mean_size": 1.7}, "PBEsol against r²SCAN+rVV10": {"on_each_member's_sign": {"agree": 6, "disagree": 0}, "on_each_pair's_order": {"agree": 14, "disagree": 0, "too_close_to_tell": 1}, "mean_difference": -28.8, "mean_absolute_difference_as_percent_of_the_mean_size": 8.0, "mean_absolute_difference_in_changes_between_members_as_percent_of_their_mean_size": 4.4}, "LDA against r²SCAN+rVV10": {"on_each_member's_sign": {"agree": 6, "disagree": 0}, "on_each_pair's_order": {"agree": 14, "disagree": 0, "too_close_to_tell": 1}, "mean_difference": -13.7, "mean_absolute_difference_as_percent_of_the_mean_size": 3.8, "mean_absolute_difference_in_changes_between_members_as_percent_of_their_mean_size": 6.0}, "HSE06 against r²SCAN+rVV10": {"on_each_member's_sign": {"agree": 6, "disagree": 0}, "on_each_pair's_order": {"agree": 14, "disagree": 0, "too_close_to_tell": 1}, "mean_difference": -3.17, "mean_absolute_difference_as_percent_of_the_mean_size": 0.9, "mean_absolute_difference_in_changes_between_members_as_percent_of_their_mean_size": 5.7}}}]}